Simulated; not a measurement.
{"formula": "La2Y2CSb2", "space_group": "I4/mmm", "property": "Bader charges", "method": {"name": "r²SCAN+rVV10, with Bader's analysis of the density", "program": "our DFT code", "known_error": "In our tests on over 100 crystals, our DFT code's and VASP's mean charges of an element differed by 0.01 e in the median, and by about 0.3 e at most, in perchlorates, where our DFT code's match a calculation with all the electrons."}, "notes": ["A Bader charge is not an oxidation state: in a salt it's usually smaller, and in an alloy it also counts how the atoms share the space.", "Our own script averages the atoms' charges, and gives any maximum of the density on a bond between two like atoms of a non-metal or metalloid to those atoms.", "Electrons between the atoms, as in an electride, count as an atom's unless the density has a maximum there.", "The values leave out spin–orbit coupling."], "caution": "The crystal's structure or ground state is in some doubt; see the notes after the results.", "values": {"mean_charges_e": {"La": 1.4, "Y": 1.63, "C": -2.18, "Sb": -1.94}, "mean_basin_volumes_Å3": {"La": 26.5, "Y": 15.7, "C": 17.9, "Sb": 44.8}}, "structure": {"cell": {"a": 4.819, "c": 16.535}, "sites": [["La", "4e", 0, 0, 0.1634], ["Y", "4c", 0, 0.5, 0], ["C", "2a", 0, 0, 0], ["Sb", "4e", 0, 0, 0.3661]], "relaxed_in": "r²SCAN+rVV10", "starting_structure": "a calculated one from the Alexandria database"}, "ground_state": {"method": "r²SCAN+rVV10", "program": "our DFT code", "energy_above_hull_meV_per_atom": 0, "magnetic_order": "ferromagnetic", "kind_of_order_is_decided_in_this_method": false}, "notes_on_the_results": {"notes": ["The remaining notes are on the crystal's structure and ground state.", "The magnetic order is undecided, since the lowest states are too close to rank with confidence. DFT often gives a metal weak moments that the real one lacks, so this one's may not be real."]}, "run_times": {"this_property": ["Our DFT code, r²SCAN+rVV10 single point with Bader charges (7 atoms, 512 k-points, spin-polarised): 40 s on 16 vCPUs (AMD EPYC)."]}}